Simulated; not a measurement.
{"formula": "LaWN3", "space_group": "Ama2", "property": "band gap under pressure", "method": {"name": "r²SCAN, from cells of slightly less and more volume with the shape and atoms relaxed, at 0 K", "program": "dft", "known_error": "In our tests of r²SCAN on nine mostly stiff crystals without moments, the gap's dE/d ln V was on average 1.0 eV from the measured one and its dE/dP 7 meV per GPa, though a soft crystal's error per GPa can be many times that."}, "notes": ["The slopes leave out spin–orbit coupling, which can change them.", "The remaining notes are on the crystal's structure and ground state.", "The gap in r²SCAN is typically 20 to 30% too narrow, by our tests."], "caution": "Some of these results are doubtful; see the notes after them.", "values": {"gap_slope_with_pressure_meV_per_GPa": null, "gap_slope_with_log_volume_eV": null, "least_direct_gap_slope_with_log_volume_eV": 1.32, "hydrostatic_bulk_modulus_GPa": 80.3}, "structure": {"cell": {"a": 3.939, "b": 14.518, "c": 5.814}, "sites": [["La", "4b", 0.25, 0.1796, 0], ["W", "4b", 0.25, 0.4122, 0.0408], ["N", "4b", 0.25, 0.0558, 0.5877], ["N", "4b", 0.25, 0.3173, 0.2492], ["N", "4b", 0.25, 0.3519, 0.7693]], "relaxed_in": "r²SCAN", "starting_structure": "a calculated one from the Alexandria database"}, "ground_state": {"method": "r²SCAN", "program": "dft", "energy_above_hull_meV_per_atom": 30, "band_gap_eV": 1.67, "band_gap_with_spin_orbit_eV": 1.67, "magnetic_order": "none"}, "notes_on_the_results": {"notes": ["With 2% less and more volume (steps of 0.02 in ln V), and the shape and atoms relaxed, the pressure changes by +1.86 and −1.35 GPa, which is a bulk modulus of 80.3 GPa. Each 1% of volume changes a by −0.02%, b by 0.54% and c by 0.49%.", "The r²SCAN gap changes by −11 meV when squeezed and by +22 meV when stretched. Those make no single slope. The squeezed side alone gives a dE/d ln V of 0.53 eV and the stretched side 1.12, and neither counts as a result.", "The least direct gap changes by −26 meV when squeezed and by +27 meV when stretched, so its dE/d ln V is 1.32 eV and its dE/dP is −16.4 meV per GPa.", "The remaining notes are on the crystal's structure and ground state.", "The crystal lies 30 meV per atom above another structure of this formula, one from the Materials Project in space group R3c."]}, "run_times": {"this_property": ["r²SCAN relaxation in a fixed cell, 8 runs (10 atoms, 224 k-points): from 11 s (6 steps) to 26 s (5 steps) on 16 vCPUs, summing to 2.4 min.", "r²SCAN single point with band energies, 3 runs (10 atoms, bands at 54 k-points): from 15 s (48 k-points) to 16 s (60 k-points) on 4 vCPUs (Intel Xeon), summing to 46 s.", "Together these used 41 vCPU-minutes."]}}